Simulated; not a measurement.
{"step": "CNH* → NH* + C*", "face": "Mo(110)", "about": "Part of a network of reactions for the thermal atomic layer deposition of Mo on itself. The slab was cut from the crystal at rev-vdW-DF2's lattice (a = 3.149 Å), and is 6.7 Å thick, with its lowest 50% of atoms held. In rev-vdW-DF2's tests of this slab with Cl, CO and an adatom, a finer k-mesh than the energies' moved an energy of adsorption by up to 0.03 eV (1.5%), a wider cell (where the site was the same) by 0.02 eV (0.8%), and more held layers by 0.02 eV (0.9%), where the percentages are of those energies' mean size. ", "method": "Plane-wave PAW DFT in our DFT code. rev-vdW-DF2 made the structures and vibrations, from starts that learned potentials proposed, and r²SCAN+rVV10, optB88-vdW and RPBE are single points on those structures. optB88-vdW is close kin to rev-vdW-DF2, so their agreement shows little, and RPBE has no dispersion, so it binds large fragments too weakly. A star marks what is adsorbed. Each fragment is alone in its cell on a clean face, where a film that grows is crowded and rough. Energies are electronic, with no zero-point energy unless they say so. The slab is Mo64, with its lowest 32 atoms held, in a cell of 1.12 nm² by 22.5 Å, with a dipole correction. Its k-mesh is 2×2 shifted for structures and 3×3 for energies, which are extrapolated from a Gaussian smearing of 0.2 eV. Each energy had a search for lower electronic states. rev-vdW-DF2's also tested for a magnet, and the other methods have spin only where it found one. Wavenumbers are with the slab held still, so by the reduced mass the stretch of a bond to one of its atoms is too low, by up to about half where that atom is much the lighter. Reactants and products are each at their lowest found, and apart, from runs that aren't among those timed here. Atoms count as bonded within 1.22 times the sum of their covalent radii plus 0.1 Å, and hollows of different stacking aren't told apart.", "search": "The learned potential PET-MAD began 18 scans and 40 guesses with the bonds half made, and refined the lowest, which it also tried at 24 other places. Another learned potential climbed from 32 copies of the lowest tops. DFT tried 2 of the lowest paths, and a lower one may exist. Moves between sites and conformers are taken to be faster than the step. One calculator jumped between all these structures, which is the likely cause of any warning on its trajectory's energy.", "known_errors": ["Against 15 barriers of small molecules on Ru, Rh, Ir and NiAl, derived from measurements (three are those of functionals that match molecular beams, one of them RPBE), the mean absolute error was 0.41 eV (46% of the mean size) in rev-vdW-DF2, 0.50 (55%) in r²SCAN+rVV10, 0.35 (39%) in optB88-vdW and 0.16 (18%) in RPBE. On average rev-vdW-DF2 put the 7 from the gas 0.56 eV (77%) too low, the 5 splittings on the surface 0.29 eV (31%) too low and the 3 recombinations 0.28 eV (22%) too high. In rev-vdW-DF2, 29 differences between them of over 0.2 eV (0.87 on average) were 58% off, and 86% had the right sign. So rev-vdW-DF2 missed our pass mark (0.2 eV and 25%, with differences under 50% off and 85% right in sign). RPBE met it. Trends between faces are barely tested. No measured case had a halogen, a precursor or a large ligand, or was on Mo or a silicide.", "A random 162 steps were searched again on PET-MAD alone, about three times as hard and from another seed. In rev-vdW-DF2 its top was over 0.1 eV lower (about 14% of a typical barrier) in 24, and that much higher in 11. Only 10 of the lower ones were converged saddles that lead to the products, and those were at most 0.5 eV lower.", "As a test of the program alone, VASP made r²SCAN+rVV10 single points on the same structures for 1099 steps of smaller fragments without spin. Its barriers differed from our DFT code's by a mean 0.004 eV (0.6% of their mean size), and by at most 0.03."], "outcome": "The top is a saddle that was converged on DFT's forces, with a negative curvature along its mode. DFT relaxations from its two sides gave the structures before and after it. Those could stop at 0.05 eV/Å, so either may be a shelf and no true minimum.", "top_above_the_reactants_eV": {"rev-vdW-DF2": 0.97, "r²SCAN+rVV10": 0.99, "optB88-vdW": 0.95, "RPBE": 0.96, "range": "0.04 eV, 4% of their mean size (0.04 eV without RPBE)"}, "reaction_energy_eV": {"rev-vdW-DF2": -1.06, "r²SCAN+rVV10": -1.14, "optB88-vdW": -1.06, "RPBE": -0.95, "range": "0.19 eV, 18% of their mean size (0.08 eV without RPBE)", "signs": "agree"}, "rates": {"about": "By transition-state theory, at kT/h over the highest in free energy of the top and the two sides, with no tunnelling, diffusion or count of equivalent paths. Where two fragments meet, a constant is per site, and is to be multiplied by both coverages. The adsorbate's atoms vibrate harmonically on a rigid slab, with imaginary modes and those under 50 cm⁻¹ raised to that, which understates the entropy of what is loosely bound.", "°C": [200, 300, 400], "forward": {"rev-vdW-DF2_zero_point_change_to_the_top_eV": -0.06, "rev-vdW-DF2_prefactor_over_the_top_at_300_°C_per_s": "8.3e+12", "log10_rate_constant_per_s": {"rev-vdW-DF2": [3.3, 5.0, 6.2], "r²SCAN+rVV10": [2.9, 4.7, 6.0], "optB88-vdW": [3.4, 5.1, 6.3], "RPBE": [3.3, 5.0, 6.3], "range": [0.5, 0.4, 0.3], "range_without_RPBE": [0.5, 0.4, 0.3]}}, "backward": {"rev-vdW-DF2_zero_point_change_to_the_top_eV": -0.02, "rev-vdW-DF2_prefactor_over_the_top_at_300_°C_per_s": "8.1e+12", "log10_rate_constant_per_s": {"rev-vdW-DF2": [-8.5, -4.7, -2.1], "r²SCAN+rVV10": [-9.7, -5.7, -2.9], "optB88-vdW": [-8.3, -4.6, -2.0], "RPBE": [-7.3, -3.7, -1.2], "range": [2.4, 2.0, 1.7], "range_without_RPBE": [1.4, 1.1, 0.9]}}}, "in_rev-vdW-DF2": {"apart": {"CNH*": "C to 3 Mo; N to 3 Mo", "C*": "C to 5 Mo", "NH*": "N to 3 Mo"}, "along_the_path": {"before": {"eV_against_the_top_on_the_structures_mesh": -0.8, "parting_C1–N2_Å": 1.34, "bonded": "C to 3 Mo; N to 2 Mo"}, "top": {"eV_against_the_top_on_the_structures_mesh": 0.0, "parting_C1–N2_Å": 1.84, "bonded": "C to 3 Mo; N to 3 Mo"}, "after": {"eV_against_the_top_on_the_structures_mesh": -1.97, "parting_C1–N2_Å": 3.35, "bonded": "C to 4 Mo; N to 3 Mo"}}, "at_the_top": {"bonds_to_the_slab_Å": {"C1–Mo(s)": [2.01, 2.01, 2.37], "N2–Mo(s)": [2.08, 2.18, 2.24]}, "own_bonds_Å": {"C1–N2": 1.84, "N2–H3": 1.02}, "bader_charge_e": -1.53, "bader_charges_e": {"C1": -0.81, "N2": -1.12, "H3": 0.41}, "work_function_eV": {"clean": 4.84, "with_it": 4.66}, "d_band_centre_of_the_bonded_atoms_when_clean_eV": -0.21, "largest_move_of_a_slab_atom_Å": 0.15, "wavenumbers_cm-1": "536i 210 353 468 503 525 731 870 3397", "structure_Å": "C1 0.00 0.00 1.23; N2 -0.29 1.81 1.42; H3 -0.24 1.90 2.44; Mo(s) -0.77 -1.45 0.06; Mo(s) -1.75 1.13 0.10; Mo(s) 1.20 1.06 0.02; Mo(s) 0.12 3.57 0.10"}}, "run_times": ["a search for a fragment's poses with the learned potential PET-MAD (67 atoms): 71 s on 16 vCPUs (AMD EPYC).", "a search for a step's saddles with the learned potential PET-MAD (67 atoms): 296 s on 16 vCPUs (AMD EPYC).", "rev-vdW-DF2 search for a saddle and its ends in our DFT code, with the learned potential PET-MAD choosing the steps (67 atoms): 475 s on 16 vCPUs (AMD EPYC).", "rev-vdW-DF2 relaxation of a slab in our DFT code (64 atoms): 29 s on 16 vCPUs (AMD EPYC).", "rev-vdW-DF2 single point on a slab in our DFT code, with a search for lower electronic states, 3 runs (64 to 67 atoms): 19 to 242 s each on 16 vCPUs (AMD EPYC).", "r²SCAN+rVV10 single point on a slab in our DFT code, with a search for lower electronic states, 2 runs (64 to 67 atoms): 122 to 123 s each on 16 vCPUs (AMD EPYC).", "optB88-vdW single point on a slab in our DFT code, with a search for lower electronic states, 2 runs (64 to 67 atoms): 37 to 40 s each on 16 vCPUs (AMD EPYC).", "RPBE single point on a slab in our DFT code, with a search for lower electronic states, 2 runs (64 to 67 atoms): 32 to 40 s each on 16 vCPUs (AMD EPYC).", "searches for saddles and their ends with a learned potential, and not DFT (67 atoms): 12 s on one shared H100.", "rev-vdW-DF2 force constants of an adsorbate by finite differences in our DFT code (67 atoms): 207 s on 16 vCPUs (AMD EPYC)."]}